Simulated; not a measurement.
{"formula": "Pa(BH4)3", "space_group": "Fm-3c", "property": "orbital make-up of the electronic states", "method": {"name": "r²SCAN, with Löwdin's projections of the states", "program": "our DFT code", "known_error": "In our tests on 61 crystals, our DFT code and VASP agreed within 0.05 eV on a centre and 1 point on a share nine times in ten, but another choice of orbitals often changes a share by 10 to 60% of itself, and typically moves a centre by 0.1 eV, or by 0.3 for an early metal's d and 0.7 for a metal's p."}, "notes": ["Our DFT code projects the states on free atoms' orbitals, made orthogonal by Löwdin's method, and our own script averages over energy, so counts and shares are approximate.", "A shell's centre is the mean energy of the middle 80% of its filled states, over all its element's atoms, and its marks are the means around their 10% and 90% points. Its count includes its share of the bonds, so a formally empty shell has one too.", "Energies are from the valence-band top, and states are counted down to −12 eV, or −17 for Pa 6d and B 2p. A shell may have gaps between its marks, so its centre is a mean and needn't be a level. Weight in a distant band can pull a mark far out, and the centre too.", "In reality the 5f states of Pa are much changed by spin–orbit coupling and by correlation, which are left out, so their figures are only a rough guide.", "The shares of the highest filled and the lowest empty state are means over any states that are degenerate with them. Those within 0.3 eV can differ, since a flatter band nearby can outweigh that state.", "The rest of the states lies in shells that aren't named, such as most elements' outer s, or in no orbital, as between the atoms. Most metals' empty p shells aren't projected on, so their neighbours' counts and shares take in part of that weight.", "The d shell of Pa is wide enough to take in part of the neighbours' states, so its weight in the filled states can be too high.", "The remaining notes are on the crystal's structure and ground state.", "Few compounds of Pa have been made, so a missing competing phase is likelier than usual.", "A partly filled 5f shell has several states in r²SCAN, and a calculation can end in one that is up to 0.1 eV per atom above the lowest, with another gap and another ranking of the magnetic orders.", "r²SCAN puts the filled 5f levels of protactinium too high and the empty ones too low, so the real gap may be much wider than r²SCAN's.", "The ground state's two gaps alone don't show whether spin–orbit coupling has inverted the bands.", "With spin–orbit coupling a gap in r²SCAN is usually too narrow, unless the bands are inverted, so it needn't be nearer the real one than the gap without.", "r²SCAN can choose the wrong magnetic order, or give one to a crystal that really has none."], "caution": "The crystal's structure or ground state is in some doubt; see the notes after the results.", "structure": {"cell": {"a": 11.427}, "sites": [["Pa", "8b", 0, 0, 0], ["B", "24c", 0.25, 0, 0], ["H", "96i", 0, 0.0894, 0.19]], "relaxed_in": "r²SCAN", "starting_structure": "a calculated one from the Alexandria database"}, "values": {"filled_shells": {"Pa 6d": {"electrons_per_atom": 1.7, "centre_eV": -7.08, "lower_mark_eV": -11.1, "upper_mark_eV": -4.8}, "Pa 5f": {"electrons_per_atom": 2.2, "centre_eV": -0.55, "lower_mark_eV": -5.5, "upper_mark_eV": 0.0}, "B 2p": {"electrons_per_atom": 2.6, "centre_eV": -5.97, "lower_mark_eV": -6.8, "upper_mark_eV": -5.3}, "H 1s": {"electrons_per_atom": 0.9, "centre_eV": -6.98, "lower_mark_eV": -11.2, "upper_mark_eV": -5.3}}, "shares_within_0.3_eV_of_the_valence_band_top_percent": {"Pa 5f": 91, "Pa 6d": 4, "H 1s": 3, "B 2p": 2, "the rest": 1}, "shares_within_0.3_eV_of_the_conduction_band_bottom_percent": {"Pa 5f": 61, "Pa 6d": 25, "B 2p": 11, "H 1s": 3, "the rest": 1}, "shares_of_the_highest_filled_state_percent": {"Pa 5f": 94, "H 1s": 5, "B 2p": 1, "the rest": 1}, "shares_of_the_lowest_empty_state_percent": {"Pa 6d": 72, "B 2p": 27, "the rest": 1}, "other_spins_edge_below_the_valence_band_top_eV": 5.0, "other_spins_edge_above_the_conduction_band_bottom_eV": 0.34, "top_and_bottom_have_opposite_spins": false}, "ground_state": {"method": "r²SCAN", "program": "our DFT code", "energy_above_hull_meV_per_atom": 26, "magnetic_order": "ferromagnetic", "kind_of_order_is_decided_in_this_method": false}, "notes_on_the_results": {"notes": ["The remaining notes are on the crystal's structure and ground state.", "The ground state's moments on protactinium are the spins alone, without the orbital moments that spin–orbit coupling brings. The real moments on protactinium, and their order, may be quite different, or they may vanish.", "A distortion to a lower symmetry shifts atoms by up to 0.02 Å, which is averaged out in the structure that is given."]}, "run_times": {"this_property": ["Our DFT code, r²SCAN single point with density of states (64 atoms, 48 k-points, 245-point k-mesh for the density of states, spin-polarised): 2.6 min on 16 vCPUs (Intel Xeon)."]}}